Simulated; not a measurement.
{"formula": "Na2SrUTe4", "space_group": "I-4m2", "property": "band gap", "method": {"name": "HSE06, without phonons or spin–orbit coupling", "program": "dft", "known_error": "We have no test on such magnets, and in our tests on four magnetic dioxides of actinides HSE06 missed the measured gap by 0.3 eV on average."}, "notes": ["Whether the gap is direct is judged in the zone of the magnetic cell, which is twice as large as the crystal's primitive cell and folds its bands.", "Spin–orbit coupling, which is left out, splits a partly filled f shell, and may change this gap markedly.", "The remaining notes are on the crystal's structure and ground state.", "A partly filled 5f shell has several states in r²SCAN, and a calculation can end in one that is up to 0.1 eV per atom above the lowest, with another gap and another ranking of the magnetic orders.", "The ground state's moments on uranium are the spins alone, without the orbital moments that spin–orbit coupling brings. The real moments on uranium, and their order, may be quite different, or they may vanish.", "r²SCAN+rVV10 can choose the wrong magnetic order, or give one to a crystal that really has none."], "caution": "The crystal's structure or ground state is in some doubt; see the notes after the results.", "values": {"band_gap_eV": 1.5, "gap_type": "direct", "least_direct_gap_eV": 1.5, "band_gap_with_spin_orbit_eV": null}, "structure": {"cell": {"a": 6.374, "c": 13.067}, "sites": [["Na", "2a", 0, 0, 0], ["Na", "2c", 0, 0.5, 0.25], ["Sr", "2b", 0, 0, 0.5], ["U", "2d", 0, 0.5, 0.75], ["Te", "4e", 0, 0, 0.2484], ["Te", "4f", 0, 0.5, 0.5208]], "relaxed_in": "r²SCAN+rVV10", "starting_structure": "a calculated one from the Alexandria database"}, "ground_state": {"method": "r²SCAN+rVV10", "program": "dft", "energy_above_hull_meV_per_atom": 48, "band_gap_eV": 0.54, "band_gap_with_spin_orbit_eV": 0.4, "magnetic_order": "antiferromagnetic"}, "notes_on_the_results": {"notes": ["HSE06 with spin–orbit coupling isn't set up here for magnets. The change that the coupling makes in r²SCAN+rVV10 would leave a gap of 1.35 eV, but what it does to this partly filled shell there needn't hold in HSE06.", "The remaining notes are on the crystal's structure and ground state.", "In its magnetic order, a distortion strains the crystal by up to 0.2%, which is averaged out in the structure that is given."]}, "run_times": {"this_property": ["HSE06 single point with band energies, 2 runs (16 atoms, 25 k-points, bands at 7 k-points, spin-polarised): 16 to 23 min each on 32 vCPUs.", "PBEsol+U single point, 2 runs (16 atoms, 9 k-points, spin-polarised): 58 s to 5.4 min each on 4 vCPUs (Intel Xeon).", "PBEsol+U search for the lowest filling of the orbitals (16 atoms, 9 k-points, spin-polarised, light settings): 9.2 min on 4 vCPUs (Intel Xeon).", "Together these used 22 vCPU-hours."]}}